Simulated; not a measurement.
{"formula": "SiO2", "space_group": "P6_322", "property": "Bader charges", "method": {"name": "r²SCAN, with Bader's analysis of the density", "program": "our DFT code", "known_error": "In our tests on over 100 crystals, our DFT code's and VASP's mean charges of an element differed by 0.01 e in the median, and by about 0.3 e at most, in perchlorates, where our DFT code's match a calculation with all the electrons."}, "notes": ["A Bader charge is not an oxidation state: in a salt it's usually smaller, and in an alloy it also counts how the atoms share the space.", "Our own script averages the atoms' charges, and gives any maximum of the density on a bond between two like atoms of a non-metal or metalloid to those atoms.", "The remaining notes are on the crystal's structure and ground state.", "The gap in r²SCAN is typically 20 to 30% too narrow, by our tests."], "caution": "The crystal's structure or ground state is in some doubt; see the notes after the results.", "values": {"mean_charges_e": {"Si": 3.37, "O": -1.69}, "mean_basin_volumes_Å3": {"Si": 2.7, "O": 18.8}}, "structure": {"cell": {"a": 5.035, "c": 8.565}, "sites": [["Si", "4f", "1/3", "2/3", 0.063], ["O", "2c", "1/3", "2/3", 0.25], ["O", "6g", 0.4129, 0, 0]], "relaxed_in": "r²SCAN", "starting_structure": "a calculated one from the Materials Project"}, "ground_state": {"method": "r²SCAN", "program": "our DFT code", "energy_above_hull_meV_per_atom": 13, "magnetic_order": "none"}, "notes_on_the_results": {"notes": ["The basins leave out 14% of the cell, where the density is under 0.001 electrons per bohr³.", "The remaining notes are on the crystal's structure and ground state.", "The crystal lies 13 meV per atom above another structure of this formula, a measured one (COD 9005017) in space group P3_221."]}, "run_times": {"this_property": ["Our DFT code, r²SCAN single point with Bader charges (12 atoms, 320 k-points): 10 s on 4 vCPUs (AMD EPYC)."]}}